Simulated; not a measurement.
{"formula": "Pb3(PO4)2", "space_group": "R-3m", "property": "band gap", "method": {"name": "HSE06, without phonons or spin–orbit coupling, but for the values that name the coupling", "program": "dft", "known_error": "In our tests on 56 compounds of Tl, Pb or Bi, HSE06 without spin–orbit coupling missed the measured gap by 0.5 eV on average, and was usually too wide."}, "notes": ["HSE06's band edges were sought on its k-mesh, at points where the ground state's bands lie at or near their edges, and where its own levels pointed to a narrower gap. So a place that symmetry doesn't fix is usually taken from those bands, and is only rough.", "The change that spin–orbit coupling makes to the gap is from HSE06 made self-consistent with it.", "In our tests on 16 gaps under 4 eV, HSE06 with the coupling was 0.2 eV narrower than measured on average, and it can be 1 eV narrower in an ionic crystal.", "Coordinates of k are in the reciprocal axes of the conventional cell."], "caution": "The crystal's structure or ground state is in some doubt; see the notes after the results.", "structure": {"cell": {"a": 5.454, "c": 20.163}, "sites": [["Pb", "3a", 0, 0, 0], ["Pb", "6c", 0, 0, 0.2111], ["P", "6c", 0, 0, 0.4042], ["O", "6c", 0, 0, 0.3279], ["O", "18h", 0.1542, 0.8458, 0.5698]], "relaxed_in": "r²SCAN+rVV10", "starting_structure": "a calculated one from the Materials Project"}, "values": {"band_gap_eV": 4.59, "gap_type": "indirect", "valence_top_at": "near k = (0.17, 0.42, 1)", "conduction_bottom_at": "near k = (0, 0.41, 0.24)", "least_direct_gap_eV": 4.78, "least_direct_gap_at": "near k = (0, 0.45, 0.53)", "band_gap_with_spin_orbit_eV": 4.14, "least_direct_gap_with_spin_orbit_eV": 4.33}, "ground_state": {"method": "r²SCAN+rVV10", "program": "dft", "energy_above_hull_meV_per_atom": 5, "band_gap_eV": 3.81, "band_gap_with_spin_orbit_eV": 3.35, "magnetic_order": "none"}, "notes_on_the_results": {"notes": ["The remaining notes are on the crystal's structure and ground state.", "The crystal's relaxation began in space group C2/m with 13 atoms in the primitive cell, and ended within 0.03 Å of the higher symmetry of space group R-3m.", "The crystal lies 5 meV per atom above another structure of this formula, a measured one (COD 2102242) in space group C2/c."]}, "run_times": {"this_property": ["HSE06 single point with band energies, 2 runs (13 atoms): 13 s (3×3×3 k-mesh, bands at 5 k-points) and 14 s (30 k-points, bands at 10 k-points) on 16 vCPUs (AMD EPYC).", "HSE06+SOC single point with band energies (13 atoms, 3×3×3 k-mesh, bands at 5 k-points): 74 s on 16 vCPUs (AMD EPYC).", "Together these used 27 vCPU-minutes."]}}